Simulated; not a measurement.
{"title": "W dissolved in Pd₂Si", "series": ["Guests in Pd₂Si, between the sites", "Guests in Pd₂Si, on the Pd site", "Guests in Pd₂Si, on the Si site", "W in silicides, between the sites", "W in silicides, on a metal's site", "W in silicides, on a non-metal's site"], "method": "Plane-wave PAW DFT in our DFT code, in a neutral periodic cell of the ideal crystal, of fixed size, at 0 K, with no zero-point energy or spin–orbit coupling. The learned potential PET-OMat-S 1.0 proposed starting structures, and gives none of the values. r²SCAN relaxed them with quicker settings: a 2×2×2 k-mesh, a smearing of 0.2 eV, coarser grids, larger cores for a host's late metals, and plane waves that fade out around 390 eV. r²SCAN's energies are single points at those structures, on a 6×6×5 mesh (interpolated from a coarser one) with that cutoff at 390 eV and a search for lower electronic and magnetic states, and are extrapolated from a smearing of 0.1 eV to none. PBEsol, RPBE and optB86b-vdW gave single points on the coarse mesh, with spin only where r²SCAN has moments and with those structures stretched to each one's own lattice, and take r²SCAN's correction for the mesh.", "definitions": "A solution energy is that of putting one guest atom in the crystal, and is positive where that costs energy. The guest comes from body-centred cubic W. A removed host atom goes to a reservoir at either of two limits. Each is where the host meets that pure element (face-centred cubic Pd; diamond-cubic Si) or, if that comes first, where the other element's vacancies cost nothing. Each method has its own limits, which are named as in r²SCAN. These are outer bounds, which ignore antisites, the host's other compounds and any that the guest would form. A relaxation volume is by how much the defect would swell the crystal at a fixed shape (which the bulk modulus also assumes), from the cell's pressure. The strain energy is roughly what that swelling would take off the solution energy, and hasn't been taken off. A route's highest saddle includes the making of any vacancy, and so is its activation energy in equilibrium, along its easiest direction. Routes and sites that aren't listed aren't compared, and may be lower.", "known_errors": "These solution energies haven't been checked against measurements. Interstitials' barriers in compounds haven't been checked against measurements. In compounds, activation energies were on average 51% off the measured ones, and 9 of 10 were too high. That misses our mark for the values. In tests, a final mesh 1.6 times as dense moved 9 solution energies by 0.03 eV on average (0.9% of their size, and 0.06 eV at most). Cells of twice the size moved 15 solution energies by 0.05 eV on average (1.4% of their size, and 0.19 eV at most). VASP in our DFT code's place moved 9 solution energies by 0.01 eV on average (0.3% of their size, and 0.03 eV at most).", "doubts": ["Some of these results are doubtful; see the notes after them."], "host": {"name": "Pd₂Si", "structure": "Fe₂P type", "space_group": "P-62m (189)", "r²SCAN lattice constants, Å": [6.468, 6.468, 3.505], "r²SCAN bulk modulus, GPa": 194, "supercell": "108 sites, at least 11.2 Å from their images", "formation energy, eV per atom": {"r²SCAN": -0.69, "PBEsol": -0.76, "RPBE": -0.66, "optB86b-vdW": -0.67}, "r²SCAN mean Bader charges, e": {"Pd": -0.39, "Si": 0.78}, "r²SCAN chemical potentials, in eV from the pure elements'": {"Pd-rich": {"Pd": 0.0, "Si": -2.08}, "Si-rich": {"Pd": -1.04, "Si": 0.0}}}, "sites": {"on the Pd site": {"solution energy, eV": {"against pure Pd": {"r²SCAN": 2.41, "PBEsol": 2.44, "RPBE": 2.29, "optB86b-vdW": 2.36}, "Pd-rich": {"r²SCAN": 2.41, "PBEsol": 2.44, "RPBE": 2.29, "optB86b-vdW": 2.36}, "Si-rich": {"r²SCAN": 1.37, "PBEsol": 1.29, "RPBE": 1.3, "optB86b-vdW": 1.35}}, "agreement": "r²SCAN, PBEsol, RPBE and optB86b-vdW put its value against pure Pd from 2.29 to 2.44 eV, a spread of 6% of r²SCAN's value.", "in r²SCAN": {"guest's nearest atoms' distances, Å": {"Si": [2.61, 2.63, 2.63, 2.64, 2.64], "Pd": [2.81, 2.81, 2.97, 2.97, 2.97, 2.97, 3.2, 3.2]}, "guest's Bader charge, e": 0.65, "guest's Bader volume, Å³": 15.9, "guest's moment, μB": 0.0, "relaxation volume, Å³": 1.5, "those distances in the perfect crystal, Å": {"Si": [2.55, 2.65, 2.65, 2.65, 2.65], "Pd": [2.82, 2.82, 2.85, 2.85, 2.85, 2.85]}, "guest's distance from the site, Å": 0.14, "largest move of a host atom, Å": 0.15, "strain energy of the fixed cell, eV": 0.0, "atoms around the guest (x y z from it, Å)": "Si -2.61 0.01 0.00; Si 0.54 -1.85 1.79; Si 0.54 -1.85 -1.79; Si 0.54 1.86 1.80; Si 0.54 1.86 -1.80; Pd 2.10 0.01 -1.86; Pd 2.10 0.01 1.86; Pd -1.86 1.49 1.77; Pd -1.86 1.49 -1.77; Pd -1.87 -1.48 -1.77; Pd -1.87 -1.48 1.77; Pd 2.40 -2.11 0.00; Pd 2.40 2.12 0.00; Pd -0.72 -3.35 0.00; Pd -0.73 3.36 0.00; Pd -0.17 0.01 -3.49; Pd -0.17 0.01 3.49", "each Wyckoff site's energy over the lowest, with the quicker settings, eV": [["3f", 0.68], ["3g", 0.0]]}}, "on the Si site": {"solution energy, eV": {"against pure Si": {"r²SCAN": 3.67, "PBEsol": 3.79, "RPBE": 3.4, "optB86b-vdW": 3.49}, "Pd-rich": {"r²SCAN": 1.59, "PBEsol": 1.49, "RPBE": 1.42, "optB86b-vdW": 1.47}, "Si-rich": {"r²SCAN": 3.67, "PBEsol": 3.79, "RPBE": 3.4, "optB86b-vdW": 3.49}}, "agreement": "r²SCAN, PBEsol, RPBE and optB86b-vdW put its value against pure Si from 3.40 to 3.79 eV, a spread of 11% of r²SCAN's value.", "in r²SCAN": {"guest's nearest atoms' distances, Å": {"Pd": [2.55, 2.56, 2.56, 2.62, 2.62, 2.62, 2.88, 2.89, 2.89], "Si": [2.65]}, "guest's Bader charge, e": 1.02, "guest's Bader volume, Å³": 14.3, "guest's moment, μB": 0.0, "relaxation volume, Å³": 7.2, "those distances in the perfect crystal, Å": {"Pd": [2.41, 2.41, 2.41, 2.65, 2.65, 2.65, 2.65, 2.65, 2.65]}, "guest's distance from the site, Å": 0.64, "largest move of a host atom, Å": 0.42, "strain energy of the fixed cell, eV": 0.02, "atoms around the guest (x y z from it, Å)": "Pd 1.58 -1.93 0.53; Pd -2.47 -0.41 0.53; Pd 0.88 2.34 0.53; Pd -1.60 1.76 -1.08; Pd -0.72 -2.28 -1.07; Pd 2.33 0.52 -1.07; Si 0.00 0.00 -2.65; Pd 1.77 0.25 2.26; Pd -1.11 1.42 2.26; Pd -0.68 -1.67 2.26", "each Wyckoff site's energy over the lowest, with the quicker settings, eV": [["2c", 0.0], ["1b", 1.1]]}}, "added, as an interstitial": {"solution energy, eV": {"r²SCAN": 2.74, "PBEsol": 2.98, "RPBE": 2.54, "optB86b-vdW": 2.79}, "agreement": "r²SCAN, PBEsol, RPBE and optB86b-vdW put it from 2.54 to 2.98 eV, a spread of 16% of r²SCAN's value.", "in r²SCAN": {"form": "The guest is on a site of Pd, 0.2 Å from its centre. Empty or shared site: Pd (5.1 Å from the guest). An atom of Pd (4.3 Å from the guest) lies off the sites, 2.39 Å from an atom of Si. An atom of Pd (5.6 Å from the guest) lies off the sites, 2.35 Å from an atom of Si.", "guest's nearest atoms' distances, Å": {"Si": [2.47, 2.56, 2.58, 2.59, 2.6], "Pd": [2.82, 2.82, 2.87, 2.93, 2.94, 2.99, 3.2]}, "guest's Bader charge, e": 0.54, "guest's Bader volume, Å³": 15.5, "guest's moment, μB": 0.0, "relaxation volume, Å³": 21.0, "atoms around the guest (x y z from it, Å)": "Si 1.42 -1.57 1.27; Si -1.85 0.28 -1.74; Si -1.84 0.26 1.78; Si 1.41 -1.54 -1.53; Si 1.43 2.16 0.12; Pd -0.96 -2.05 -1.68; Pd -0.27 2.23 -1.70; Pd -0.27 2.22 1.80; Pd 2.33 0.72 -1.62; Pd -0.87 -2.04 1.93; Pd 2.22 0.64 1.89; Pd -2.46 2.05 0.06; Pd -3.01 -1.22 0.12; Pd 0.18 -0.05 -3.31", "strain energy of the fixed cell, eV": 0.17}}}, "compared": {"Pd-rich": {"lowest of these sites": {"r²SCAN": "Si site", "PBEsol": "Si site", "RPBE": "Si site", "optB86b-vdW": "Si site"}, "each route's highest saddle over the guest on its lowest site, eV": {"as an interstitial": {"r²SCAN": 3.23, "PBEsol": 3.47, "RPBE": 2.98, "optB86b-vdW": 3.23}, "by Pd vacancies": {"r²SCAN": 3.78, "PBEsol": 4.15, "RPBE": 3.61, "optB86b-vdW": 3.85}}, "lowest of these routes": {"r²SCAN": "as an interstitial", "PBEsol": "as an interstitial", "RPBE": "as an interstitial", "optB86b-vdW": "as an interstitial"}}, "Si-rich": {"lowest of these sites": {"r²SCAN": "Pd site", "PBEsol": "Pd site", "RPBE": "Pd site", "optB86b-vdW": "Pd site"}, "each route's highest saddle over the guest on its lowest site, eV": {"as an interstitial": {"r²SCAN": 3.45, "PBEsol": 3.67, "RPBE": 3.09, "optB86b-vdW": 3.35}, "by Pd vacancies": {"r²SCAN": 1.92, "PBEsol": 2.06, "RPBE": 1.74, "optB86b-vdW": 1.95}}, "lowest of these routes": {"r²SCAN": "by Pd vacancies", "PBEsol": "by Pd vacancies", "RPBE": "by Pd vacancies", "optB86b-vdW": "by Pd vacancies"}}}, "notes_on_the_results": {"doubts": ["With the quicker settings r²SCAN also found a structure 0.13 eV under the lowest interstitial, in which the defect has come apart or disordered the host. It isn't counted.", "The route as an interstitial has doubts, which its own record lists."]}, "run_times": ["r²SCAN relaxation of the perfect supercell, in our DFT code (108 atoms): 83 s on 16 vCPUs (AMD EPYC).", "r²SCAN single points at the full cutoff, on the fine mesh with a search for lower electronic states, and on the coarse mesh, in our DFT code, 8 runs (108 to 109 atoms): 28 to 41 s each on one H100.", "single points in PBEsol, RPBE, optB86b-vdW, in our DFT code, 4 runs (108 to 109 atoms): 11 to 30 s each on one H100.", "relaxations of a reference crystal or molecule in each functional, in our DFT code, 8 runs (1 to 9 atoms): 4 to 43 s each on 8 vCPUs (AMD EPYC, Intel Xeon).", "a search for single sites' forms with the learned potential PET-OMat-S 1.0, which only proposes structures, 2 runs (108 atoms): 159 to 258 s each on 4 vCPUs (AMD EPYC).", "r²SCAN relaxations of one site, in our DFT code, 2 runs (108 atoms): 610 to 1,024 s each on 8 vCPUs (AMD EPYC 9755).", "a search for forms and paths with the learned potential PET-OMat-S 1.0, which only proposes structures, 2 runs (109 atoms): 776 to 1,272 s each on 8 vCPUs (AMD EPYC, Intel Xeon).", "a stretch of the search for the lowest path, which is many r²SCAN relaxations and elastic bands, in our DFT code (109 atoms): 837 s on one H100."]}